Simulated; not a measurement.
{"formula": "Sr2Mo2O5N", "space_group": "Pmmm", "property": "electric field gradients and quadrupole couplings", "method": {"name": "r²SCAN+U (U = 2.7 eV on Mo)", "program": "dft", "known_error": "In our tests on 74 crystals, none a known magnet or with a U, 83 quadrupole couplings lay typically 10% from the measured ones, but small ones can be far off, and in four salts with nearly degenerate d orbitals Fe's Mössbauer splittings were mostly 1.6 to 3 times too large."}, "notes": ["The gradients are for atoms at rest. Vzz is the tensor's principal value of largest size. A coupling is the size of eQVzz/h, for the isotope's tabulated quadrupole moment Q (Stone, IAEA, INDC(NDS)-0833, 2021). A site's number counts its element's sites in the structure's order.", "The gradients are those of the magnetic state, whose order, uneven filling of the orbitals or slight distortion can give a site a gradient or an asymmetry that the structure's symmetry forbids. Where it makes a site's atoms differ, the largest is given. An NQR line leaves out the hyperfine field of that order, which would split it.", "The remaining notes are on the crystal's structure and ground state.", "r²SCAN+U can choose the wrong magnetic order, or give one to a crystal that really has none."], "caution": "The crystal's structure or ground state is in some doubt; see the notes after the results.", "structure": {"cell": {"a": 3.941, "b": 4.059, "c": 7.982}, "sites": [["Sr", "2q", 0, 0, 0.257], ["Mo", "1f", 0.5, 0.5, 0], ["Mo", "1h", 0.5, 0.5, 0.5], ["O", "1b", 0.5, 0, 0], ["O", "1d", 0.5, 0, 0.5], ["O", "1e", 0, 0.5, 0], ["O", "2t", 0.5, 0.5, 0.2482], ["N", "1g", 0, 0.5, 0.5]], "relaxed_in": "r²SCAN+U (U = 2.7 eV on Mo)", "starting_structure": "a calculated one from the Open Quantum Materials Database"}, "values": {"sites": {"Sr": {"Vzz_1e21_V_per_m2": -0.91, "asymmetry": 0.54, "isotope": "87Sr", "quadrupole_coupling_size_MHz": 6.74, "highest_NQR_line_MHz": 1.1}, "Mo1": {"Vzz_1e21_V_per_m2": null}, "Mo2": {"Vzz_1e21_V_per_m2": -15.4, "asymmetry": 0.16, "isotope": "95Mo", "quadrupole_coupling_size_MHz": 8.18, "highest_NQR_line_MHz": 2.44}, "O1": {"Vzz_1e21_V_per_m2": 4.52, "asymmetry": 0.05, "isotope": "17O", "quadrupole_coupling_size_MHz": 2.8, "highest_NQR_line_MHz": 0.839}, "O2": {"Vzz_1e21_V_per_m2": 4.91, "asymmetry": 0.41, "isotope": "17O", "quadrupole_coupling_size_MHz": 3.04, "highest_NQR_line_MHz": 0.884}, "O3": {"Vzz_1e21_V_per_m2": null}, "O4": {"Vzz_1e21_V_per_m2": 3.11, "asymmetry": 0.03, "isotope": "17O", "quadrupole_coupling_size_MHz": 1.92, "highest_NQR_line_MHz": 0.577}, "N": {"Vzz_1e21_V_per_m2": -3.94, "asymmetry": 0.06, "Vzz_axis": "along a (towards a neighbouring Mo)", "isotope": "14N", "quadrupole_coupling_size_MHz": 1.95, "highest_NQR_line_MHz": 1.49}}}, "ground_state": {"method": "r²SCAN+U", "program": "dft", "energy_above_hull_meV_per_atom": 60, "magnetic_order": "antiferromagnetic"}, "notes_on_the_results": {"notes": ["In 10²¹ V/m², Vzz comes out as −2.4 (asymmetry 0.30) at Mo1 and +2.26 (asymmetry 0.64) at O3. That isn't given as a value, since it changes much with the k-points.", "By Löwdin's projections, N's p orbital along the axis of Vzz holds 1.45 electrons, and the two across it 1.34 each on average. These counts move charge from anions to cations, so they compare only between sites with like neighbours, and to about 0.03 electron. In our tests an imbalance of under 0.2 electron followed the gradient poorly.", "At Sr, Mo2, O1, O2 and O4, a coarser mesh of k-points may change the gradient by up to a quarter, or by 0.04 × 10²¹ V/m² where it is small.", "The remaining notes are on the crystal's structure and ground state.", "Another structure of this formula, one from OQMD in space group P4/mmm, lies 52 meV per atom below the crystal.", "The electrons with a U may settle in several states, and this is the lowest that a search found in this cell.", "The crystal comes out as a metal with its U, which suits insulators: a U favours moments, and an order of charges or orbitals that would open a gap can be missed."]}, "run_times": {"this_property": ["r²SCAN+U single point with electric field gradients, 2 runs (20 atoms, spin-polarised): 15 s (350 k-points) and 45 s (720 k-points) on 16 vCPUs.", "r²SCAN+U single point (20 atoms, 350 k-points, spin-polarised): 20 s on 16 vCPUs (AMD EPYC).", "Together these used 21 vCPU-minutes."]}}